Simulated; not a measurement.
{"formula": "Lu4Os7Ge6", "space_group": "Im-3m", "property": "magnetic ground state among collinear orders", "method": {"name": "r²SCAN", "program": "dft", "known_error": "On metals with no moment on V to Ni or in an f shell in our tests, it told rightly whether a magnet has a net moment or is an antiferromagnet in 4 of 7, gave moments to 7 of 18 that have no magnetic order, and made weak magnets' moments several times too large. Its competing phases and elements may have used any of our builds. Put on one zero, their energies agreed within 0.13 meV per atom in nine of ten, but about one magnetic run in fifty ended in another state."}, "notes": ["The moments are spins alone, and a site's is that within a sphere whose radius is about 0.4 of its atom's shortest bond.", "A label such as Os1 counts that element's sites, in the structure's order.", "The values with spin–orbit coupling rest on a further run, with no atom moved and the spins started along c. All the others leave it out."], "caution": "Some of these results are doubtful; see the notes after them.", "values": {"magnetic_order": "ferromagnetic", "kind_of_order_is_decided_in_this_method": false, "net_moment_μB_per_formula_unit": 1.48, "magnetisation_T": 0.062, "site_moments_μB": {"Os1": 0.03, "Os2": 0.21}, "spin_polarisation_at_fermi_level_percent": -13, "with_spin_orbit": {"net_spin_moment_μB_per_formula_unit": 0.0}, "without_it_on_the_same_k_points": {"net_spin_moment_μB_per_formula_unit": 0.76}, "list_of_orders": [{"order": "parallel spins", "energy_meV_per_magnetic_atom": 0}, {"order": "no moments", "energy_meV_per_magnetic_atom": 1.4}]}, "structure": {"cell": {"a": 8.252}, "sites": [["Lu", "8c", 0.25, 0.25, 0.25], ["Os", "2a", 0, 0, 0], ["Os", "12d", 0.25, 0, 0.5], ["Ge", "12e", 0.3096, 0, 0]], "relaxed_in": "r²SCAN", "starting_structure": "a calculated one from the Materials Project"}, "ground_state": {"method": "r²SCAN", "program": "dft", "energy_above_hull_meV_per_atom": 16}, "notes_on_the_results": {"notes": ["By their coarse meshes of k-points, the list's energies can be several meV off.", "The polarisation is averaged over about 0.1 eV, and is negative since it favours the minority spin.", "The magnetic order is undecided, since the lowest states are too close to rank with confidence. One of them has no moments, and the values are for another. DFT often gives a metal weak moments that the real one lacks, so this one's may not be real.", "This is the lowest state found from seven collinear starts. The list's distances and energies, per magnetic atom, are from rougher runs with fewer k-points, on the structure relaxed from parallel spins. With the full k-points, and relaxed only where that promised a gain, the best other state lies 1.3 meV per magnetic atom higher. The atoms that count as magnetic here are 6/7 of the Os.", "Its states at the Fermi level have no value with spin–orbit coupling, since the ground state and the further runs with it and without it don't all have the same net moment, which may or may not be the coupling's doing.", "The moments vanish in a run with spin–orbit coupling, so the magnetic order that is given may exist only without it."]}}